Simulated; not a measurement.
{"what": "Modifying a surface, as before an etch: added F, on W(110), with half a layer of O in threefold hollows (2×1)", "coverage": "8 F atoms in the cell, which is 7.1 per nm², or 1/2 for each (1×1) cell of the unreconstructed face", "series": "The coverage changes, through 4, 8, 12, 16 and 24 in the cell.", "method": "Plane-wave PAW DFT in our DFT code, with a smooth cutoff centred on 570 eV, a Γ-centred 3×3 mesh, a dipole correction, and Gaussian smearing of 0.2 eV, extrapolated to zero. Slabs and gases were relaxed in r²SCAN+rVV10. RPBE and rev-vdW-DF2 are single points on the r²SCAN+rVV10 structures and lattice, and of those only rev-vdW-DF2 has dispersion. The cell keeps the untreated lattice, so a modified layer can be strained. Energies have no zero-point, thermal or spin–orbit terms, and none is a barrier. Each slab's energy had a search for lower electronic states, spin-polarised ones included. Each gas is the lowest of a few shapes, in each functional's own lowest spin, which needn't be the measured ground state.", "starting_surface": "W₆₄O₈, over 113.1 Å². The slab was cut from the bulk crystal, with 4 atomic layers. The lowest 2 are held at the bulk's places.", "search": "Basin hopping with short anneals, on the learned potentials PET-MAD-XS and PET-MAD-S (1.6), which have no spin, tried 15,483 structures, with the added atoms on the surface, in its bonds and beneath it. From the lowest, 200 more were tried on another learned potential. The lowest structures on like materials and with other added elements were also tried here, first on a learned potential. The surface's own atoms could move, but none was added or lost. A structure didn't count if a molecule had come off, if two like added atoms had bonded, if one lay among the held atoms, or if it stood over 6 Å above the starting top. DFT calculated 20 of them and relaxed 14, with PET-MAD-S choosing the optimiser's steps. DFT ranked them without spin, apart from the few that had a search for lower states, and then tried 13 of the others again with spin. The lowest in this cell needn't be the real surface's form, nor one that it can reach.", "known_errors": "This kind's check against measurements passed for structures, and missed for energies and levels. In r²SCAN+rVV10, 25 bond lengths of adatoms on metals, Si and Ge were off by a mean 1.3% (0.03 Å), and the commonest site was right in all 30 layers, though for I on Ni(100) the lowest structure was a rebuilt one, and not the measured overlayer. It overbound H, O, Cl and I on metals by a mean 12% of the bond to the free atom (0.41 eV in 14 cases, against a mark of 8%), and by 28% in the four with a halogen. On those 14, rev-vdW-DF2 erred by 12% and RPBE by 5%. They take the lowest calculated coverage, which can be below the measured one. In r²SCAN+rVV10, eight changes of a work function, ionisation energy or electron affinity were off by a mean 38% (0.51 eV, against a mark of 25%), and 11 of 12 measured signs were right. The largest error was 87% (2.6 eV), for O on diamond, where the search found a rebuilt layer that the real surface needn't have. Against nine measured enthalpies of reactions among main-group gases, the bare electronic energies were off by a mean 2% (0.16 eV) in r²SCAN+rVV10, 8% in RPBE, 5% in rev-vdW-DF2 and 2% in HSE06. Against four of tungsten's fluorides, which also lack spin–orbit coupling, r²SCAN+rVV10 overbound by a mean 7% (0.9 eV). Removal energies haven't been checked against measurements, and aren't etch rates. They can jump by several eV between coverages, with how well the hole heals. Of about 1,600 whose remaining atoms another calculation also reached, a fifth were over 10% lower with the rest in its lowest known form. RPBE's removal energies can be far below the others'. In one test each on Si, TiN and HfO₂, relaxing the slabs in RPBE at its own volume raised them by 1, 5 and 19% (up to 0.65 eV), which closed under a fifth of that difference. A second search, twice as hard and from another seed, ended over 0.05 eV a cell above or below the first in 3 of 78 plain overlayers, and in 33 of 76 rebuilt layers. Those 33 differed by a median 3% of the mean reaction energy (0.04 eV), and four by over 10%. On the same structures and one k-point, VASP differed from our DFT code by a mean 0.7% in both 173 reaction energies (0.01 eV) and 100 removal energies (0.03 eV). Lower structures can still have been missed. A rebuilt layer's shift of levels depends on the structure that its search ended in, which all the methods share. In 76 such layers a second search moved it by a mean 22% (0.24 eV) in r²SCAN+rVV10, and by up to 2 eV, with a change of sign. It moved 78 plain overlayers' shifts by a mean 4%, and seven of those by 0.05 to 0.5 eV.", "lowest_structure_in_r²SCAN+rVV10": "Back bonds broken in the cell: 2. Added atoms that lie beneath a neighbour: 0. The starting surface's adsorbed O counts among its own atoms, so an O's hop to another site also breaks back bonds. New bonds among the surface's own atoms: 2 W–O. A structure with no broken back bond, and no added atom beneath a neighbour, is within 0.01 eV for each added atom, which is too near to rank.", "reaction_energies_eV (negative is downhill)": [{"reaction": "1/2 F₂(g) → F(surface)", "mean_from_the_starting_surface": {"r²SCAN+rVV10": -3.94, "RPBE": -3.2, "rev-vdW-DF2": -3.63}, "methods_on_its_sign": "they agree", "mean_from_4_to_8_in_the_cell": {"r²SCAN+rVV10": -3.8, "RPBE": -3.07, "rev-vdW-DF2": -3.51}}, {"reaction": "F(g) → F(surface)", "mean_from_the_starting_surface": {"r²SCAN+rVV10": -4.8, "RPBE": -4.17, "rev-vdW-DF2": -4.81}, "methods_on_its_sign": "they agree"}, {"reaction": "HF(g) → F(surface) + 1/2 H₂(g)", "mean_from_the_starting_surface": {"r²SCAN+rVV10": -1.13, "RPBE": -0.5, "rev-vdW-DF2": -0.92}, "methods_on_its_sign": "they agree"}], "taking_off_an_atom": {"about": "The energy to take one atom of the surface into the gas, alone or with ligands from within 5 Å. PET-MAD-S ranked up to 12 unlike atoms that have enough within that reach, mostly with only their own and the nearest others, and DFT relaxed what the easiest of those left behind. That had no further search, so each value is an upper bound on its reaction's energy in this cell. A lone atom was taken from a modified site. Bonds and moves are net changes, since a like atom can drop into the hole. Only these products were tried.", "from_this_surface": [{"leaves_as": "W(g)", "its_unpaired_electrons_in_r²SCAN+rVV10": 6, "energy_eV": {"r²SCAN+rVV10": 7.94, "RPBE": 6.83, "rev-vdW-DF2": 8.26}, "methods_on_the_sign": "they agree", "bonds_cut": {"W–W": 6, "W–F": 3}, "net_bonds_gained_by_the_rest": {"W–F": 3}, "atoms_tried": 5, "largest_move_of_the_rest_Å": 0.98}, {"leaves_as": "WO₂F₂(g)", "its_unpaired_electrons_in_r²SCAN+rVV10": 0, "energy_eV": {"r²SCAN+rVV10": 6.02, "RPBE": 2.78, "rev-vdW-DF2": 5.03}, "methods_on_the_sign": "they agree", "bonds_cut": {"W–W": 6, "W–O": 4, "W–F": 3}, "net_bonds_gained_by_the_rest": {"W–F": 1}, "its_ligands": "It had 3 of its 4 ligands, and took 1 from other atoms.", "atoms_tried": 12, "largest_move_of_the_rest_Å": 0.35}, {"leaves_as": "WOF₄(g)", "its_unpaired_electrons_in_r²SCAN+rVV10": 0, "energy_eV": {"r²SCAN+rVV10": 5.36, "RPBE": 1.9, "rev-vdW-DF2": 4.31}, "methods_on_the_sign": "they agree", "bonds_cut": {"W–W": 6, "W–O": 2, "W–F": 7}, "its_ligands": "It had 3 of its 5 ligands, and took 2 from other atoms.", "atoms_tried": 12, "largest_move_of_the_rest_Å": 0.4}], "from_the_starting_surface": [{"leaves_as": "W(g)", "its_unpaired_electrons_in_r²SCAN+rVV10": 6, "energy_eV": {"r²SCAN+rVV10": 9.83, "RPBE": 8.73, "rev-vdW-DF2": 10.1}, "methods_on_the_sign": "they agree", "bonds_cut": {"W–W": 6, "W–O": 1}, "atoms_tried": 2, "largest_move_of_the_rest_Å": 0.37}]}, "the_modified_layer": {"about": "All in r²SCAN+rVV10, as means over each group. For the surface's own atoms, two numbers are the values before and after the modification. Bonds are judged by distance. A back bond joins two of the starting surface's atoms, other than H and terminal groups, and counts as broken once it's 25% longer or another atom has gone into it. ICOHP (more negative for a stronger covalent bond, and not a bond energy) and the bond order ICOBI come from our DFT code's own, still provisional projection, and compare only between bonds of the same elements. Bader's charges are left out where their basins are in doubt. Löwdin's depend on the projection, and show only trends.", "added_atoms": [{"atoms": "7 F, bonded to 2 W", "height_over_those_Å": 1.55, "Bader_charge_e": -0.68, "Löwdin_charge_e": -0.44, "F–W": {"length_Å": 2.107, "range_Å": [2.05, 2.14], "ICOHP_eV": -2.88, "ICOBI": 0.31}}, {"atoms": "1 F, bonded to 3 W", "height_over_those_Å": 1.39, "Bader_charge_e": -0.7, "Löwdin_charge_e": -0.45, "F–W": {"length_Å": 2.233, "range_Å": [2.09, 2.42], "ICOHP_eV": -2.1, "ICOBI": 0.21}}], "lowest_and_highest_added_atom_over_the_starting_top_Å": [0.23, 0.5], "mean_distance_to_the_nearest_like_added_atom_Å": {"F": 2.67}, "the_surface's_atoms": [{"atoms": "4 W, bonded to 1 F of the added atoms", "rise_Å": 0.0, "Bader_charge_e": [0.51, 0.9], "change_of_Löwdin_charge_e": 0.26, "back_bonds_an_atom": {"before": 7.5, "kept": 7.2, "broken": 0.2, "new": {"O": 0.5}}, "kept_back_bonds": {"to": "O, W", "length_Å": [2.615, 2.621], "ICOHP_eV": [-2.65, -2.51], "ICOBI": [0.531, 0.489]}}, {"atoms": "5 W, bonded to 2 F of the added atoms", "rise_Å": 0.11, "Bader_charge_e": [0.38, 0.88], "change_of_Löwdin_charge_e": 0.33, "back_bonds_an_atom": {"before": 7.0, "kept": 7.0}, "kept_back_bonds": {"to": "O, W", "length_Å": [2.627, 2.661], "ICOHP_eV": [-2.71, -2.37], "ICOBI": [0.555, 0.483]}}, {"atoms": "1 W, bonded to 3 F of the added atoms", "rise_Å": 0.12, "Bader_charge_e": [0.38, 0.7], "change_of_Löwdin_charge_e": 0.26, "back_bonds_an_atom": {"before": 7.0, "kept": 6.0, "broken": 1.0}, "kept_back_bonds": {"to": "W", "length_Å": [2.725, 2.75], "ICOHP_eV": [-2.42, -2.27], "ICOBI": [0.557, 0.523]}}], "broken_back_bonds_in_the_cell": 2}, "levels_eV": {"work_function_before_and_after": {"r²SCAN+rVV10": [5.13, 6.15], "RPBE": [4.84, 5.76], "rev-vdW-DF2": [5.27, 6.2]}, "its_change": {"r²SCAN+rVV10": 1.02, "RPBE": 0.92, "rev-vdW-DF2": 0.93}}, "other_structures": {"others_that_r²SCAN+rVV10_relaxed_to_within_0.01_to_0.2_eV_a_cell": 5, "some_with_other_sites_or_bonds (which needn't be the next lowest)": [{"r²SCAN+rVV10_energy_above_this_one_eV_a_cell": 0.03, "added_atoms": "8 F bonded to 2 W. Broken bonds of the surface's own: 0."}]}, "structure": {"about": "Relaxed in r²SCAN+rVV10, in Cartesian Å, and without its 32 deepest atoms.", "cell": [[10.951, 0.0, 0.0], [-3.65, 10.325, 0.0], [0.0, 0.0, 27.0]], "added": ["F 10.12 1.30 10.36", "F 8.12 6.41 10.33", "F 7.24 9.04 10.33", "F 1.70 8.96 10.30", "F 4.48 1.22 10.29", "F 2.58 6.35 10.29", "F 9.00 3.77 10.27", "F 1.60 1.00 10.08"], "others": ["O 3.22 3.56 9.92", "O 0.53 3.60 9.86", "O 6.94 0.90 9.84", "O -0.40 6.14 9.84", "O 5.99 3.50 9.83", "O -1.30 8.73 9.83", "O 5.06 6.05 9.83", "O 4.17 8.65 9.83", "W 10.74 0.05 8.78", "W 8.06 7.81 8.78", "W 9.98 2.64 8.78", "W 8.98 5.25 8.77", "W 5.35 0.07 8.76", "W 2.59 7.81 8.76", "W 3.51 5.22 8.75", "W 4.49 2.62 8.70", "W 1.84 2.66 8.68", "W 7.27 2.52 8.63", "W -0.95 10.31 8.63", "W -0.06 7.74 8.63", "W 5.42 7.66 8.63", "W 6.34 5.10 8.62", "W 0.84 5.18 8.62", "W 4.54 10.26 8.62", "W 0.89 1.31 6.51", "W -1.85 9.07 6.51", "W -0.02 3.89 6.50", "W -0.94 6.48 6.50", "W 3.63 9.05 6.50", "W 4.54 6.47 6.49", "W 6.38 1.30 6.49", "W 5.47 3.90 6.49", "W 8.23 3.88 6.47", "W 6.40 9.04 6.46", "W 2.74 3.88 6.46", "W 3.65 1.31 6.46", "W 7.31 6.47 6.46", "W 9.14 1.31 6.46", "W 0.91 9.06 6.46", "W 1.83 6.47 6.46"]}, "run_times": ["r²SCAN+rVV10 relaxation of the starting surface in our DFT code, with other functionals' single points (72 atoms): 5,032 s on 16 vCPUs (Intel Xeon).", "r²SCAN+rVV10 relaxations of a gas in our DFT code, with other functionals' single points, 7 runs (1 to 6 atoms): 29 to 1,851 s each on 8 vCPUs (AMD EPYC, Intel Xeon).", "relaxations with the treatment undone, on the learned potential PET-MAD-S (1.6): 21 s on 32 vCPUs (AMD EPYC).", "r²SCAN+rVV10 relaxations of the surfaces that products leave behind, in our DFT code, with other functionals' single points, 2 runs (71 to 75 atoms): 1,693 to 4,082 s each on 32 vCPUs (AMD EPYC, AMD EPYC 9755).", "basin hopping on the learned potentials PET-MAD-XS and PET-MAD-S (1.6), 2 runs (80 atoms): 885 to 1,188 s each on 16 vCPUs (AMD EPYC).", "random changes to structures, with no calculation: 6 s on 4 vCPUs (Intel Xeon).", "relaxations with a learned potential, and not DFT, 4 runs (80 atoms): 1 to 30 s each on one shared H100.", "r²SCAN+rVV10 relaxations of a coverage's candidates in our DFT code, with other functionals' single points, 2 runs (80 atoms): 2,915 to 5,452 s each on 32 vCPUs (AMD EPYC)."]}